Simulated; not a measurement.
{"formula": "TiV2Ir", "space_group": "F-43m", "property": "relaxed structure and formation energy", "method": {"name": "r²SCAN", "program": "dft", "known_error": "On magnetic metals in our tests, it missed measured formation enthalpies by 0.08 eV per atom and volumes by 2% on average. Its competing phases and elements may have used any of our builds. Put on one zero, their energies agreed within 0.13 meV per atom in nine of ten, but about one magnetic run in fifty ended in another state."}, "notes": ["A learned potential took the relaxation's first steps, and DFT finished it. No distortion of lower symmetry was looked for, except any that an order of spins or orbitals brings, so the crystal may be unstable against one.", "The values with spin–orbit coupling rest on a further run, with no atom moved and the spins started along c. All the others leave it out.", "The hull is built from a list of measured and predicted phases of these elements, in the same method. Most of those were relaxed by a learned potential and then loosely by DFT, which in a few left the potential's cell as it was.", "In our tests the cohesive energies of 22 transition metals missed by 0.4 eV per atom on average, and a compound carries its elements' errors in proportion.", "The states at the Fermi level are averaged over about 0.1 eV.", "A label such as V1 counts that element's sites, in the structure's order.", "The formation energy is relative to ω-Ti (lower in r²SCAN than its usual form), bcc V and fcc Ir.", "r²SCAN can give a metal moments that are too large, or that the real one lacks, and can choose the wrong order."], "values": {"formation_energy_eV_per_atom": -0.566, "energy_above_hull_meV_per_atom": 49, "cohesive_energy_eV_per_atom": 5.85, "band_gap_eV": 0.0, "states_at_fermi_level_per_eV_per_atom": 0.55, "unenhanced_sommerfeld_coefficient_mJ_per_K2_per_mol_of_atoms": 1.3, "density_g_per_cm3": 10.04, "volume_Å3_per_atom": 14.14, "magnetic_order": "ferrimagnetic", "kind_of_order_is_decided_in_this_method": true, "net_moment_μB_per_formula_unit": 0.86, "formation_energy_with_spin_orbit_eV_per_atom": -0.572, "band_gap_with_spin_orbit_eV": 0.0, "states_at_fermi_level_with_spin_orbit_per_eV_per_atom": 0.58, "dimensions_of_bonding": 3, "is_polar": false, "nearest_neighbours_Å": {"Ti–Ir": 2.64, "Ti–V": 2.64, "V–V": 2.64}, "neighbours": {"Ti": "4 Ir at 2.64 Å and 10 V (4 at 2.64 and 6 at 3.05 Å)", "V1": "4 V at 2.64 Å, 4 Ir at 2.64 Å and 6 Ti at 3.05 Å", "V2": "4 Ti at 2.64 Å, 4 V at 2.64 Å and 6 Ir at 3.05 Å", "Ir": "4 Ti at 2.64 Å and 10 V (4 at 2.64 and 6 at 3.05 Å)"}, "lowest_mixture_of_other_formulas": [{"formula": "V3Ir", "space_group": "Pm-3n", "share_of_atoms": 0.5, "formation_energy_eV_per_atom": -0.563, "structure_is_from": "the Materials Project"}, {"formula": "Ti2VIr", "space_group": "Fm-3m", "share_of_atoms": 0.5, "formation_energy_eV_per_atom": -0.667, "structure_is_from": "the Materials Project"}], "energy_above_that_mixture_meV_per_atom": 49}, "structure": {"cell": {"a": 6.093}, "sites": [["Ti", "4a", 0, 0, 0], ["V", "4b", 0.5, 0.5, 0.5], ["V", "4c", 0.25, 0.25, 0.25], ["Ir", "4d", 0.75, 0.75, 0.75]], "relaxed_in": "r²SCAN", "before_relaxation": {"source": "a calculated one from the Open Quantum Materials Database", "space_group": "F-43m", "cell": {"a": 6.064}, "sites": [["Ti", "4a", 0, 0, 0], ["V", "4b", 0.5, 0.5, 0.5], ["V", "4c", 0.25, 0.25, 0.25], ["Ir", "4d", 0.75, 0.75, 0.75]]}}, "notes_on_the_results": {"notes": ["Another structure of this formula, one from OQMD in space group Ama2, lies 7 meV per atom below the crystal. That structure has a formation energy of −0.573 eV per atom and 14.1 Å³ per atom, and is listed with 8 atoms in its primitive cell. On its own mesh of k-points, that structure's gap is zero in r²SCAN."]}, "run_times": {"relaxation_and_ground_state": ["The learned potential PET-OMat, first guess at the structure, which DFT may not use (4 atoms): 8 s on 4 vCPUs (AMD EPYC).", "r²SCAN single point (4 atoms, 6×6×6 k-mesh, spin-polarised): 7 s on 4 vCPUs (Intel Xeon).", "r²SCAN relaxation (4 atoms, 9×9×9 k-mesh, spin-polarised, 5 steps): 12 s on 4 vCPUs (Intel Xeon).", "r²SCAN relaxation (4 atoms, 16×16×16 k-mesh, spin-polarised, 4 steps): 14 s on 16 vCPUs (Intel Xeon).", "r²SCAN single point, 8 runs (light settings): from 3 s (4 atoms, 8×8×8 k-mesh) to 46 s (16 atoms, 128 k-points, spin-polarised) on 4 vCPUs, summing to 2.4 min.", "r²SCAN single point with band energies (4 atoms, 16×16×16 k-mesh, bands at 132 k-points, spin-polarised): 32 s on 4 vCPUs (Intel Xeon).", "r²SCAN single point with density of states (4 atoms, 13×13×13 k-mesh, spin-polarised): 17 s on 4 vCPUs (Intel Xeon).", "r²SCAN+SOC single point with density of states (4 atoms, 13×13×13 k-mesh): 35 s on 16 vCPUs (Intel Xeon).", "Together these used 28 vCPU-minutes."]}}